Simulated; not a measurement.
{"formula": "Pa2ZnSi3", "space_group": "P-6m2", "property": "electric field gradients and quadrupole couplings", "method": {"name": "r²SCAN", "program": "dft", "known_error": "In our tests on 74 crystals, none a known magnet or with a U, 83 quadrupole couplings lay typically 10% from the measured ones, but small ones can be far off, and in four salts with nearly degenerate d orbitals Fe's Mössbauer splittings were mostly 1.6 to 3 times too large."}, "notes": ["The gradients are for atoms at rest. Vzz is the tensor's principal value of largest size. A coupling is the size of eQVzz/h, for the isotope's tabulated quadrupole moment Q (Stone, IAEA, INDC(NDS)-0833, 2021). A site's number counts its element's sites in the structure's order.", "Spin–orbit coupling is left out, which can move the gradients at and beside Pa. In our tests it moved some heavy elements' by next to nothing, and Bi's in Bi₂Se₃ by over half.", "The gradients are those of the magnetic state, whose order, uneven filling of the orbitals or slight distortion can give a site a gradient or an asymmetry that the structure's symmetry forbids. Where it makes a site's atoms differ, the largest is given. An NQR line leaves out the hyperfine field of that order, which would split it.", "The remaining notes are on the crystal's structure and ground state.", "Few compounds of Pa have been made, so a missing competing phase is likelier than usual.", "DFT can miss strong correlation in the 5f bands of protactinium, so the real states at the Fermi level may be quite different."], "caution": "Some of these results are doubtful; see the notes after them.", "values": {"sites": {"Pa": {"Vzz_1e21_V_per_m2": null}, "Zn": {"Vzz_1e21_V_per_m2": -0.94, "asymmetry": 0.0, "Vzz_axis": "along c", "isotope": "67Zn", "quadrupole_coupling_size_MHz": 2.78, "highest_NQR_line_MHz": 0.833}, "Si1": {"Vzz_1e21_V_per_m2": -2.48, "asymmetry": 0.0}, "Si2": {"Vzz_1e21_V_per_m2": -0.87, "asymmetry": 0.0}, "Si3": {"Vzz_1e21_V_per_m2": -2.71, "asymmetry": 0.0}}}, "structure": {"cell": {"a": 4.056, "c": 7.959}, "sites": [["Pa", "2g", 0, 0, 0.264], ["Zn", "1c", "1/3", "2/3", 0], ["Si", "1d", "1/3", "2/3", 0.5], ["Si", "1e", "2/3", "1/3", 0], ["Si", "1f", "2/3", "1/3", 0.5]], "relaxed_in": "r²SCAN", "starting_structure": "a guess, made by putting other elements into another crystal's structure, and relaxing or resizing it with learned potentials"}, "ground_state": {"method": "r²SCAN", "program": "dft", "energy_above_hull_meV_per_atom": 0, "magnetic_order": "antiferromagnetic", "kind_of_order_is_decided_in_this_method": false}, "notes_on_the_results": {"notes": ["In 10²¹ V/m², Vzz comes out as −6.92 (asymmetry 0.00) at Pa. That isn't given as a value, since the f shell may be partly filled, and this calculation can't be relied on for which of its orbitals are filled.", "At Si1, Si2 and Si3, a coarser mesh of k-points may change the gradient by up to a quarter, or by 0.04 × 10²¹ V/m² where it is small.", "The remaining notes are on the crystal's structure and ground state.", "The magnetic order is undecided, since the lowest states are too close to rank with confidence. DFT often gives a metal weak moments that the real one lacks, so this one's may not be real."]}, "run_times": {"this_property": ["r²SCAN single point with electric field gradients, 2 runs (12 atoms, spin-polarised): 47 s (576 k-points) and 99 s (1,024 k-points) on 16 vCPUs (Intel Xeon)."]}}